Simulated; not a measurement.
{"formula": "MnTeCl6", "space_group": "C2/m", "property": "relaxed structure and formation energy", "method": {"name": "r²SCAN+U+rVV10 (U = 1.7 eV on Mn)", "program": "dft", "known_error": "On oxides and halides with a U in our tests, it missed measured formation enthalpies by 0.03 eV per atom and volumes by 2% on average. Its competing phases and elements may have used any of our builds. Put on one zero, their energies agreed within 0.13 meV per atom in nine of ten, but about one magnetic run in fifty ended in another state."}, "notes": ["A learned potential took the relaxation's first steps, and DFT finished it. No distortion of lower symmetry was looked for, except any that an order of spins or orbitals brings, so the crystal may be unstable against one.", "The values with spin–orbit coupling rest on a further run, with no atom moved and the spins started along c. All the others leave it out.", "The hull is built from a list of measured and predicted phases of these elements, in the same method. Most of those were relaxed by a learned potential and then loosely by DFT, which in a few left the potential's cell as it was.", "The energies of the metals with a U, and of O₂, F₂ and Cl₂, each have a shift that is fitted to measured formation enthalpies.", "A label such as Cl1 counts that element's sites, in the structure's order.", "The formation energy is relative to Mn's fitted energy, trigonal Te and Cl₂'s fitted energy.", "Our list of phases has no other structure of this formula, so none was compared.", "Its gap is called direct or indirect in the zone of the magnetic cell, which is twice as large as the crystal's primitive cell and folds its bands.", "In our tests on five chlorides and bromides, the gap in r²SCAN with a U was up to 1.5 eV too narrow.", "With spin–orbit coupling a gap in r²SCAN+U+rVV10 is usually too narrow, so it needn't be nearer the real one than the gap without.", "r²SCAN+U+rVV10 can choose the wrong magnetic order, or give one to a crystal that really has none."], "structure": {"cell": {"a": 6.245, "b": 10.799, "c": 6.527, "beta": 85.46}, "sites": [["Mn", "2a", 0, 0, 0], ["Te", "2c", 0, 0, 0.5], ["Cl", "4i", 0.3173, 0, 0.2258], ["Cl", "8j", 0.1583, 0.1582, 0.7389]], "relaxed_in": "r²SCAN+U+rVV10 (U = 1.7 eV on Mn)", "before_relaxation": {"source": "a calculated one from the Alexandria database", "space_group": "C2/m", "cell": {"a": 6.925, "b": 12.025, "c": 6.587, "beta": 90.72}, "sites": [["Mn", "2a", 0, 0, 0], ["Te", "2c", 0, 0, 0.5], ["Cl", "4i", 0.2848, 0, 0.2518], ["Cl", "8j", 0.1426, 0.1422, 0.7533]]}}, "values": {"formation_energy_eV_per_atom": -0.972, "energy_above_hull_meV_per_atom": 87, "band_gap_eV": 2.84, "gap_is_direct": false, "least_direct_gap_eV": 2.89, "density_g_per_cm3": 2.99, "volume_Å3_per_atom": 27.42, "magnetic_order": "antiferromagnetic", "kind_of_order_is_decided_in_this_method": true, "net_moment_μB_per_formula_unit": 0.0, "formation_energy_with_spin_orbit_eV_per_atom": -0.965, "band_gap_with_spin_orbit_eV": 2.59, "dimensions_of_bonding": 1, "is_polar": false, "nearest_neighbours_Å": {"Mn–Cl": 2.56, "Te–Cl": 2.56}, "neighbours": {"Mn": "6 Cl at 2.56 Å [MnCl₆ octahedron, angles 84 to 96°]", "Te": "6 Cl at 2.56 Å [TeCl₆ octahedron, angles 84 to 96°]", "Cl1": "1 Mn at 2.56 Å and 1 Te at 2.56 Å (Mn–Cl–Te 79°)", "Cl2": "1 Mn at 2.56 Å and 1 Te at 2.56 Å (Mn–Cl–Te 79°)"}, "lowest_mixture_of_other_formulas": [{"formula": "TeCl4", "space_group": "C2/c", "share_of_atoms": 0.625, "formation_energy_eV_per_atom": -0.713, "structure_is_from": "the Materials Project"}, {"formula": "MnCl2", "space_group": "R-3m", "share_of_atoms": 0.375, "formation_energy_eV_per_atom": -1.635, "structure_is_from": "the Materials Project"}], "energy_above_that_mixture_meV_per_atom": 87}, "notes_on_the_results": {"notes": ["The lowest orders that were compared lie within 1 meV per magnetic atom of each other, so in this method the crystal would order only below about 10 K, if at all, unless other pairs of spins couple more strongly.", "Through its 6 Cl, Mn shares faces with 2 Te. Through its 6 Cl, Te shares faces with 2 Mn.", "The strongest bonds, judged by their lengths, form chains, and the shortest contact between those is Cl–Cl at 3.58 Å.", "Occupations of the d shells' natural orbitals, out of 1 for each spin, with U = 1.7 eV on Mn: Mn, majority 1.00 × 5 and minority 0.10 × 2, 0.03, 0.02 × 2."]}, "run_times": {"relaxation_and_ground_state": ["The learned potential PET-OMat, first guess at the structure, which DFT may not use (8 atoms): 10 s on 4 vCPUs (AMD EPYC).", "r²SCAN+U+rVV10 single point, 5 runs (8 atoms, spin-polarised): from 15 s (45 k-points, light settings) to 19 s (32 k-points) on 4 vCPUs (Intel Xeon), summing to 82 s.", "r²SCAN+U+rVV10 single point, 11 runs (spin-polarised, light settings): from 5 s (8 atoms, 144 k-points) to 26 s (16 atoms, 90 k-points) on 16 vCPUs, summing to 2.1 min.", "r²SCAN+U+rVV10 relaxation, 5 runs (spin-polarised): from 13 s (8 atoms, 45 k-points, 6 steps) to 60 s (8 atoms, 192 k-points, 7 steps) on 16 vCPUs (Intel Xeon), summing to 2.3 min.", "r²SCAN+U+rVV10 single point with band energies, 5 runs (16 atoms, spin-polarised): from 12 s (16 k-points, bands at 13 k-points) to 41 s (96 k-points, bands at 81 k-points) on 16 vCPUs (Intel Xeon), summing to 2.0 min.", "r²SCAN+U+rVV10+SOC single point with band energies, 2 runs (16 atoms, 16 k-points): 38 s (bands at 13 k-points) and 61 s (with a search for the band edges over many further k-points) on 16 vCPUs (Intel Xeon).", "Together these used 2.2 vCPU-hours."]}}